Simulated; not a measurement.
{"formula": "Na2BaVSe4", "space_group": "I-42m", "property": "relaxed structure and formation energy", "method": {"name": "r²SCAN+rVV10", "program": "dft"}, "notes": ["A learned potential took the relaxation's first steps, and DFT finished it. No distortion of lower symmetry was looked for, except any that an order of spins or orbitals brings, so the crystal may be unstable against one.", "The hull is built from a list of measured and predicted phases of these elements, in the same method. Most of those were relaxed by a learned potential and then loosely by DFT, which in a few left the potential's cell as it was.", "In our tests the cohesive energies of 22 transition metals missed by 0.4 eV per atom on average, and a compound carries its elements' errors in proportion.", "The states at the Fermi level are averaged over about 0.1 eV.", "The formation energy is relative to bcc Na, bcc Ba, bcc V and trigonal Se.", "Our list of phases has no other structure of this formula, so none was compared.", "Without a U, r²SCAN+rVV10 can turn an insulating sulfide or selenide with moments into a metal, as r²SCAN did GaV₄S₈ in our tests, though most such metals had no gap in HSE06 either.", "r²SCAN+rVV10 can give a metal moments that are too large, or that the real one lacks, and can choose the wrong order."], "caution": "Some of these results are doubtful; see the notes after them.", "structure": {"cell": {"a": 7.429, "c": 8.095}, "sites": [["Na", "4d", 0, 0.5, 0.25], ["Ba", "2a", 0, 0, 0], ["V", "2b", 0, 0, 0.5], ["Se", "8i", 0.1882, 0.1882, 0.344]], "relaxed_in": "r²SCAN+rVV10", "before_relaxation": {"source": "a calculated one from the Alexandria database", "space_group": "I-42m", "cell": {"a": 7.556, "c": 8.207}, "sites": [["Na", "4d", 0, 0.5, 0.25], ["Ba", "2a", 0, 0, 0], ["V", "2b", 0, 0, 0.5], ["Se", "8i", 0.1839, 0.1839, 0.341]]}}, "values": {"formation_energy_eV_per_atom": -1.362, "energy_above_hull_meV_per_atom": 62, "cohesive_energy_eV_per_atom": 3.89, "band_gap_eV": 0.0, "states_at_fermi_level_per_eV_per_atom": 0.2, "unenhanced_sommerfeld_coefficient_mJ_per_K2_per_mol_of_atoms": 0.48, "density_g_per_cm3": 4.09, "volume_Å3_per_atom": 27.92, "magnetic_order": "ferromagnetic", "kind_of_order_is_decided_in_this_method": false, "net_moment_μB_per_formula_unit": 1.0, "dimensions_of_bonding": 3, "is_polar": false, "nearest_neighbours_Å": {"V–Se": 2.35, "Na–Se": 2.81, "Ba–Se": 3.41}, "neighbours": {"Na": "4 Se at 2.81 Å [NaSe₄, with angles of 94 and 149°]", "Ba": "8 Se (4 at 3.41 and 4 at 3.51 Å) [BaSe₈ triangular dodecahedron]", "V": "4 Se at 2.35 Å [VSe₄ tetrahedron, angles 107 to 115°]", "Se": "1 V at 2.35 Å, 2 Na at 2.81 Å and 2 Ba at 3.41 and 3.51 Å"}, "lowest_mixture_of_other_formulas": [{"formula": "Na3VSe4", "space_group": "P-42_1c", "share_of_atoms": 0.5, "formation_energy_eV_per_atom": -1.077, "structure_is_from": "our own calculations"}, {"formula": "BaSe", "space_group": "Fm-3m", "share_of_atoms": 0.25, "formation_energy_eV_per_atom": -2.395, "structure_is_from": "the Materials Project"}, {"formula": "NaVSe2", "space_group": "C2/m", "share_of_atoms": 0.25, "formation_energy_eV_per_atom": -1.148, "structure_is_by_analogy": true}], "energy_above_that_mixture_meV_per_atom": 62}, "notes_on_the_results": {"notes": ["Through its 4 Se, Na shares edges with 4 Ba, and corners with 4 Na (Na–Se–Na 138°) and 4 V. Through its 8 Se, Ba shares edges with 8 Na and 2 V, and corners with 8 Ba and 4 V. Through its 4 Se, V shares edges with 2 Ba, and corners with 8 Na and 4 Ba.", "The magnetic order is undecided, since the lowest states are too close to rank with confidence.", "The gap depends on the order: in r²SCAN+rVV10 and on the same k-points, another state, with opposed spins and no net moment, has a gap of 0.27 eV.", "The V ions lie on a symmetry axis and, by a rough count from the net moment, may have their d level partly filled, and no run started from a Jahn–Teller distortion that alternates from ion to ion. So r²SCAN+rVV10 could have missed a gap that needs such a distortion, or an order of the orbitals or charges.", "It has no gap, as the valence and conduction bands overlap, by at least 0.27 eV."], "on_the_method": {"known_error": "On compounds with a large volume per atom in our tests, it missed measured formation enthalpies by 0.06 eV per atom and volumes by 1.7% on average. Its competing phases and elements may have used any of our builds. Put on one zero, their energies agreed within 0.13 meV per atom in nine of ten, but about one magnetic run in fifty ended in another state."}}, "run_times": {"relaxation_and_ground_state": ["The learned potential PET-OMat, first guess at the structure, which DFT may not use (8 atoms): 7 s on 4 vCPUs (AMD EPYC).", "r²SCAN+rVV10 single point, 4 runs (8 atoms): from 19 s (192 k-points, light settings) to 45 s (6×6×6 k-mesh, spin-polarised, light settings) on 4 vCPUs (Intel Xeon), summing to 2.2 min.", "r²SCAN+rVV10 single point, 5 runs (spin-polarised): from 11 s (16 atoms, 96 k-points, light settings) to 46 s (16 atoms, 108 k-points, light settings) on 16 vCPUs (Intel Xeon), summing to 1.9 min.", "r²SCAN+rVV10 relaxation (8 atoms, 192 k-points, spin-polarised, 5 steps): 33 s on 16 vCPUs (Intel Xeon).", "r²SCAN+rVV10 single point with band energies, 3 runs (8 atoms, 384 k-points, spin-polarised): from 22 s (bands at 6 k-points) to 93 s (bands at 350 k-points) on 16 vCPUs (Intel Xeon), summing to 2.3 min.", "Together these used 87 vCPU-minutes."]}}